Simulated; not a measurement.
{"formula": "Zr3N4", "space_group": "I-43d", "property": "relaxed structure and ground state", "method": {"name": "r²SCAN", "program": "dft", "in_general": "The crystal is relaxed with density functional theory in a plane-wave PAW code, using r²SCAN, a meta-GGA functional, with spin. DFT starts from a learned potential's guess (PET-MAD or PET-OMat) where that lies near the starting structure, and from the starting structure too where the guess goes far. A few collinear magnetic orders are tried wherever a moment survives, and the relaxation keeps the starting symmetry unless such an order lowers it. All this is at 0 K, for perfectly ordered crystals, without zero-point energy, spin–orbit coupling, a Hubbard U or long-range dispersion forces."}, "structure": {"cell": {"a": 6.776}, "sites": [["Zr", "12a", 0.375, 0, 0.25], ["N", "16c", 0.0647, 0.0647, 0.0647]], "relaxed_in": "r²SCAN", "starting_structure": "a measured one from the Crystallography Open Database", "before_relaxation": {"space_group": "I-43d", "cell": {"a": 6.74}, "sites": [["Zr", "12a", 0.375, 0, 0.25], ["N", "16c", 0.063, 0.063, 0.063]]}}, "values": {"volume_Å3_per_atom": 11.11, "density_g_per_cm3": 7.04, "formation_energy_eV_per_atom": -1.746, "cohesive_energy_eV_per_atom": 6.92, "band_gap_eV": 1.01, "least_direct_gap_eV": 1.01, "magnetic_order": "none"}, "measured": ["Measured at an unlisted temperature: a = 6.740 Å (Zerr et al., Nature Materials, 2003; COD 1533301). That crystal was made under high pressure. The relaxed volume is 1.6% larger. In the measured cell, the relaxed fractional coordinates put every atom within 0.02 Å of its measured place."], "notes_on_the_results": {"notes": ["Relaxed Zr₃N₄: space group I-43d, 14 atoms in the primitive cell, 11.11 Å³ per atom, 7.04 g/cm³", "Neighbours: Zr has 8 N (4 at 2.22 and 4 at 2.49 Å) and 12 Zr (8 at 3.17 and 4 at 3.79 Å). N has 6 Zr (3 at 2.22 and 3 at 2.49 Å).", "Formation energy: −1.746 eV per atom, from ω-Zr (space group P6/mmm, lower in r²SCAN than its usual form) and N₂ molecules.", "Magnetism: no moments survive from a start with parallel spins.", "Band gap (r²SCAN): 1.01 eV, direct, at Γ."]}, "run_times": {"this_calculation": ["r²SCAN single point, 2 runs (14 atoms): 5 s (4×4×4 k-mesh, spin-polarised) and 5 s (7×7×7 k-mesh) on 4 vCPUs (AMD EPYC).", "r²SCAN relaxation (14 atoms, 4×4×4 k-mesh, 5 steps): 4 s on 4 vCPUs (AMD EPYC).", "r²SCAN single point with band energies, 2 runs (14 atoms, 4×4×4 k-mesh): 4 s (bands at 2 k-points) and 5 s (bands at 32 k-points) on 4 vCPUs (AMD EPYC).", "Together these used 92 vCPU-seconds."]}}